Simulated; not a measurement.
{"fragment": "NH3", "formula": "H3N", "face": "Ir(100)", "about": "Part of a network of reactions for the thermal atomic layer deposition of Ir on itself. The slab was cut from the crystal at rev-vdW-DF2's lattice (a = 3.859 Å), and is 7.7 Å thick, with its lowest 60% of atoms held. In rev-vdW-DF2 its surface energy is 22% above that of the lowest face that was tried, (111). In rev-vdW-DF2's tests of this slab with Cl, CO and an adatom, a finer k-mesh than the energies' moved an energy of adsorption by up to 0.009 eV (0.5%), a wider cell (where the site was the same) by 0.02 eV (0.9%), and more held layers by 0.06 eV (3.3%), where the percentages are of those energies' mean size. This face is as it was cut. A real clean Ir(100) takes on a denser, nearly hexagonal top layer, which many adsorbates undo, and which wasn't calculated.", "method": "Plane-wave PAW DFT. rev-vdW-DF2 made the structures and vibrations, from starts that learned potentials proposed, and r²SCAN+rVV10, optB88-vdW and RPBE are single points on those structures. optB88-vdW is close kin to rev-vdW-DF2, so their agreement shows little, and RPBE has no dispersion, so it binds large fragments too weakly. A star marks what is adsorbed. Each fragment is alone in its cell on a clean face, where a film that grows is crowded and rough. Energies are electronic, with no zero-point energy unless they say so. The slab is Ir80, with its lowest 48 atoms held, in a cell of 1.19 nm² by 22.5 Å, with a dipole correction. Its k-mesh is 2×2 shifted for structures and 3×3 shifted for energies, which are extrapolated from a Gaussian smearing of 0.2 eV. Each energy had a search for lower electronic states. rev-vdW-DF2's also tested for a magnet, and the other methods have spin only where it found one. Free molecules and solids were relaxed in rev-vdW-DF2 too, in cells and meshes of their own, and each method has one cutoff for them and the slab. Atoms count as bonded within 1.22 times the sum of their covalent radii plus 0.1 Å, and hollows of different stacking aren't told apart. Wavenumbers are with the slab held still, so by the reduced mass the stretch of a bond to one of its atoms is too low, by up to about half where that atom is much the lighter.", "search": "The learned potential PET-MAD relaxed 32 starts, which were made by docking it at random sites. It then tried 16 changes to the lowest. Another learned potential relaxed 96 more starts. DFT relaxed 1 of the proposed structures.", "known_errors": ["Against 9 binding energies of H, O and small molecules on Ru, Rh and Ir, derived from measurements, the mean absolute error was 0.33 eV (29% of the mean size) in rev-vdW-DF2, 0.49 (43%) in r²SCAN+rVV10, 0.33 (29%) in optB88-vdW and 0.29 (25%) in RPBE. In rev-vdW-DF2, all of them were too strong. RPBE's error is mostly that of NH₃ and two alkanes, which it binds too weakly or not at all. In rev-vdW-DF2, 7 differences between them of over 0.2 eV (0.61 on average) were 25% off, and 100% had the right sign. So rev-vdW-DF2 missed our pass mark (0.2 eV and 25%, with differences under 50% off and 85% right in sign). Trends between faces are barely tested. No measured case had a halogen, a precursor or a large ligand, or was on Mo or a compound.", "A random 75 early fragments were searched again, about three times as hard and from another seed. In rev-vdW-DF2 that found a state over 0.1 eV lower (3% of a mean formation energy) in 6 of them, by at most 0.8 eV. The larger ones among them had had about 50 to 65 starts on PET-MAD, where later ones have 112."], "adsorption_energy_eV": {"reaction": "NH3(g) → NH3*", "rev-vdW-DF2": -1.39, "r²SCAN+rVV10": -1.55, "optB88-vdW": -1.37, "RPBE": -0.86, "range": "0.69 eV, 53% of their mean size (0.18 eV without RPBE)", "signs": "agree"}, "desorption": {"about": "Whole, by detailed balance with an ideal gas, assuming that every collision sticks with no barrier, on 15 sites a nm². It may react sooner. The adsorbate's atoms vibrate harmonically on a rigid slab, with imaginary modes and those under 50 cm⁻¹ raised to that, which understates the entropy of what is loosely bound.", "°C": [200, 300, 400], "rev-vdW-DF2_zero_point_change_on_adsorbing_eV": 0.12, "free_energy_of_adsorption_at_10_Pa_eV": {"rev-vdW-DF2": [-0.25, -0.03, 0.18], "r²SCAN+rVV10": [-0.42, -0.2, 0.02], "optB88-vdW": [-0.23, -0.01, 0.2], "RPBE": [0.28, 0.5, 0.71]}, "log10_rate_constant_per_s": {"rev-vdW-DF2": [1.6, 4.0, 5.6], "r²SCAN+rVV10": [-0.1, 2.5, 4.3], "optB88-vdW": [1.9, 4.1, 5.7], "RPBE": [7.3, 8.6, 9.6], "range": [7.4, 6.1, 5.3], "range_without_RPBE": [2.0, 1.6, 1.4]}}, "in_rev-vdW-DF2": {"bonded": "N to 1 Ir", "bonds_to_the_slab_Å": {"N1–Ir(s)": [2.14]}, "own_bonds_Å": {"N1–H2": 1.02, "N1–H3": 1.02, "N1–H4": 1.02}, "bader_charge_e": 0.23, "bader_charges_e": {"N1": -0.98, "H2": 0.4, "H3": 0.41, "H4": 0.41}, "work_function_eV": {"clean": 5.81, "with_it": 4.9}, "d_band_centre_of_the_bonded_atoms_when_clean_eV": -2.02, "largest_move_of_a_slab_atom_Å": 0.09, "wavenumbers_cm-1": "7 100 105 397 682 684 1182 1573 1578 3320 3433 3434", "structure_Å": "N1 0.00 0.00 2.24; H2 -0.96 0.01 2.60; H3 0.48 -0.84 2.57; H4 0.50 0.83 2.57; Ir(s) -0.05 0.00 0.09"}, "run_times": ["a search for a fragment's poses with the learned potential PET-MAD (84 atoms): 128 s on 16 vCPUs (Intel Xeon).", "relaxations with a learned potential, and not DFT (84 atoms): 12 s on one shared H100.", "rev-vdW-DF2 relaxation of a slab, 2 runs (80 to 84 atoms): 58 to 76 s each on 16 vCPUs (AMD EPYC, Intel Xeon).", "rev-vdW-DF2 single point on a slab, with a search for lower electronic states, 3 runs (80 to 84 atoms): 42 to 1,405 s each on 16 vCPUs (AMD EPYC, Intel Xeon).", "r²SCAN+rVV10 single point on a slab, with a search for lower electronic states, 2 runs (80 to 84 atoms): 163 to 184 s each on 16 vCPUs (AMD EPYC).", "optB88-vdW single point on a slab, with a search for lower electronic states, 2 runs (80 to 84 atoms): 99 to 116 s each on 16 vCPUs (AMD EPYC, Intel Xeon).", "RPBE single point on a slab, with a search for lower electronic states, 2 runs (80 to 84 atoms): 65 to 84 s each on 16 vCPUs (Intel Xeon).", "rev-vdW-DF2 force constants of an adsorbate by finite differences in the DFT code (84 atoms): 458 s on 16 vCPUs (AMD EPYC)."]}